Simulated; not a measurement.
{"formula": "La3NiInS7", "space_group": "P6_3", "property": "refractive index and optical absorption", "method": {"name": "r²SCAN by independent particles, moved to HSE06's gap, without excitons, local fields, phonons or spin–orbit coupling", "program": "dft", "known_error": "We have no test on magnets, and in our tests on 54 other crystals with direct gaps over 1.2 eV, it missed the refractive index measured below the gap by 3% on average."}, "notes": ["In a magnet one shift for all transitions is crude, and those within an ion's own shell, which colour many such crystals, are missing. r²SCAN misplaces the f levels of La, so the transitions from or to them are unreliable.", "Spin–orbit coupling, which is left out, may change the gap and this spectrum.", "HSE06 can open a false gap in a magnetic chalcogenide, pnictide or intermetallic compound of V, Cr, Fe, Co or Ni that is really a metal, or make a real gap far too wide: in one of our tests three times the measured one.", "The onsets share the error of HSE06's gap. In our tests on 44 magnetic insulators of 3d metals, HSE06 missed the measured gap, mostly an edge of absorption, by 0.7 eV on average, and was usually too wide.", "Coordinates of k are in the reciprocal axes of the conventional cell.", "The remaining notes are on the crystal's structure and ground state.", "r²SCAN can choose the wrong magnetic order, or give one to a crystal that really has none."], "caution": "The crystal's structure or ground state is in some doubt; see the notes after the results.", "values": {"refractive_index_at_long_wavelengths": 2.45, "electronic_permittivity": 6.0, "refractive_index_at_589_nm": 2.58, "refractive_index_at_589_nm_by_polarisation": {"across c": 2.56, "along c": 2.61}, "birefringence_at_long_wavelengths": 0.027, "birefringence_at_589_nm": 0.053, "abbe_number": 14, "onset_of_direct_absorption_at_1_per_μm_eV": 3.03, "onset_above_band_gap_eV": 0.07, "onset_of_direct_absorption_at_10_per_μm_eV": 3.12, "direct_absorption_at_589_nm_per_μm": 0, "efficiency_of_an_ideal_solar_cell_0.5_μm_thick_by_direct_absorption_percent": 4.1}, "structure": {"cell": {"a": 10.111, "c": 6.391}, "sites": [["La", "6c", 0.1541, 0.3734, 0], ["Ni", "2a", 0, 0, 0.3247], ["In", "2b", "1/3", "2/3", 0.4296], ["S", "2b", "1/3", "2/3", 0.806], ["S", "6c", 0.0809, 0.5642, 0.2648], ["S", "6c", 0.0939, 0.2203, 0.5874]], "relaxed_in": "r²SCAN", "starting_structure": "a measured one from the Crystallography Open Database"}, "ground_state": {"method": "r²SCAN", "program": "dft", "energy_above_hull_meV_per_atom": 8, "magnetic_order": "antiferromagnetic"}, "notes_on_the_results": {"notes": ["Every transition is moved up by 1.28 eV, which makes the least direct gap 3.03 eV, as in HSE06. The band gap in HSE06 is 2.96 eV, and without phonons nothing is absorbed between the two.", "The transition across r²SCAN's least direct gap, at a point near k = (0.17, 0.08, 0.29), is weak: its Kane energy 2|p|²/m is 0.04 eV, as a mean over polarisations (0.01 across c and 0.09 along c). The first transition at that point whose mean Kane energy is 1 eV or more lies 2.34 eV higher. But absorption is strong just above that gap, so the transition across the least direct gap doesn't describe the edge.", "Up to 10 eV, the mean ε₂, smoothed, has peaks of 1.3 at 3.2 eV and 9.1 at 6.0 eV.", "Sunlight (AM1.5G) offers 2.1 mA/cm² above the band gap of 2.96 eV, of which a film 500 nm thick on a mirror, with no reflection at its front, absorbs 1.7 by direct transitions. With only the radiative loss of a perfect absorber with that gap, a film's efficiency would be 4.1%.", "The remaining notes are on the crystal's structure and ground state.", "Without a U, the gap in r²SCAN of a compound with moments on an open d shell can be several times too narrow."]}, "run_times": {"this_property": ["HSE06 single point with band energies (24 atoms, 16 k-points, bands at 2 k-points, spin-polarised): 2.3 min on 16 vCPUs (AMD EPYC).", "r²SCAN single point with independent-particle optics, 2 runs (24 atoms, 96 k-points, spin-polarised): 1.7 min (1 k-point for the optics, 123 empty bands) and 64 min (187 empty bands) on 16 vCPUs.", "Together these used 18 vCPU-hours."]}}